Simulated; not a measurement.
{"formula": "CsPaSe3", "space_group": "Pm-3m", "property": "band gap under pressure", "method": {"name": "r²SCAN+rVV10, from cells of slightly less and more volume with the shape and atoms relaxed, at 0 K", "program": "dft", "known_error": "In our tests of r²SCAN on nine mostly stiff crystals without moments, the gap's dE/d ln V was on average 1.0 eV from the measured one and its dE/dP 7 meV per GPa, though a soft crystal's error per GPa can be many times that."}, "notes": ["The slopes leave out spin–orbit coupling, which can change them.", "The remaining notes are on the crystal's structure and ground state.", "Few compounds of Pa have been made, so a missing competing phase is likelier than usual.", "With spin–orbit coupling a gap in r²SCAN+rVV10 is usually too narrow, so it needn't be nearer the real one than the gap without."], "caution": "The crystal's structure or ground state is in some doubt; see the notes after the results.", "values": {"gap_slope_with_pressure_meV_per_GPa": 34.7, "gap_slope_with_log_volume_eV": -2.06, "least_direct_gap_slope_with_log_volume_eV": -2.06, "hydrostatic_bulk_modulus_GPa": 59.2}, "structure": {"cell": {"a": 5.495}, "sites": [["Cs", "1a", 0, 0, 0], ["Pa", "1b", 0.5, 0.5, 0.5], ["Se", "3c", 0, 0.5, 0.5]], "relaxed_in": "r²SCAN+rVV10", "starting_structure": "a calculated one from the Open Quantum Materials Database"}, "ground_state": {"method": "r²SCAN+rVV10", "program": "dft", "energy_above_hull_meV_per_atom": 0, "band_gap_eV": 1.07, "band_gap_with_spin_orbit_eV": 0.74, "magnetic_order": "none"}, "notes_on_the_results": {"notes": ["With 2% less and more volume (steps of 0.02 in ln V), and the shape and atoms relaxed, the pressure changes by +1.24 and −1.13 GPa, which is a bulk modulus of 59.2 GPa.", "The r²SCAN+rVV10 gap changes by +41 meV when squeezed and by −41 meV when stretched, so dE/d ln V is −2.06 eV and dE/dP is 34.7 meV per GPa.", "The gap stays direct, so the least direct gap has nearly the same slope.", "The remaining notes are on the crystal's structure and ground state.", "At its size, the gap in r²SCAN+rVV10 is typically 20 to 40% too narrow, by our tests, and can be under half the real one."]}, "run_times": {"this_property": ["r²SCAN+rVV10 relaxation in a fixed cell, 3 runs (5 atoms, 256 k-points, 1 step): 11 to 13 s each on 4 vCPUs (Intel Xeon), summing to 37 s.", "r²SCAN+rVV10 single point with band energies, 3 runs (5 atoms, 54 k-points, bands at 18 k-points): 7 to 8 s each on 4 vCPUs (Intel Xeon), summing to 22 s.", "Together these used 3.9 vCPU-minutes."]}}